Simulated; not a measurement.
{"formula": "Rb2Te5", "space_group": "C2/m", "property": "refractive index and optical absorption", "method": {"name": "r²SCAN+rVV10 by independent particles, moved to HSE06's gap, without excitons, local fields, phonons or spin–orbit coupling", "program": "dft", "known_error": "In our tests on 54 crystals with direct gaps over 1.2 eV, it missed the refractive index measured below the gap by 3% on average, while Abbe numbers were about a quarter too high, and absorption near the edge was often only half the measured."}, "notes": ["If p, d or f levels of Te form a band edge, spin–orbit coupling mixes them, which can brighten a weak or forbidden transition, though not one that parity forbids, and can shrink the spread between polarisations."], "caution": "Some of these results are doubtful; see the notes after them.", "values": {"refractive_index_at_long_wavelengths": 3.4, "electronic_permittivity": 11.7, "refractive_index_at_589_nm": 3.97, "refractive_index_at_589_nm_by_polarisation": {"nearly perpendicular to the bc plane": 2.19, "along b": 4.75, "at 10° from c": 4.95}, "birefringence_at_long_wavelengths": 0.856, "birefringence_at_589_nm": 2.758, "abbe_number": null, "onset_of_direct_absorption_at_1_per_μm_eV": 1.23, "onset_above_band_gap_eV": 0.4, "onset_of_direct_absorption_at_10_per_μm_eV": 1.35, "direct_absorption_at_589_nm_per_μm": 29, "efficiency_of_an_ideal_solar_cell_0.5_μm_thick_by_direct_absorption_percent": 19.1}, "structure": {"cell": {"a": 11.611, "b": 9.1, "c": 5.776, "beta": 116.96}, "sites": [["Rb", "4i", 0.3169, 0, 0.6438], ["Te", "2a", 0, 0, 0], ["Te", "8j", 0.093, 0.2415, 0.7596]], "relaxed_in": "r²SCAN+rVV10", "starting_structure": "a calculated one from the Materials Project"}, "ground_state": {"method": "r²SCAN+rVV10", "program": "dft", "energy_above_hull_meV_per_atom": 0, "magnetic_order": "none"}, "notes_on_the_results": {"notes": ["Every transition is moved up by 0.38 eV, which makes the least direct gap 1.09 eV, as in HSE06. The band gap in HSE06 is 0.83 eV, and without phonons nothing is absorbed between the two.", "The transition across r²SCAN+rVV10's least direct gap, at Γ, is forbidden or nearly so: its Kane energy 2|p|²/m is under 0.01 eV. The first transition at that point whose mean Kane energy is 1 eV or more lies 0.58 eV higher.", "Some polarisation reaches 1 per μm at 1.21 eV, and at 1.45 eV all of them do, a spread of 0.24 eV.", "Up to 8 eV, the mean ε₂, smoothed, has peaks of 17 at 2.5 eV and 5.2 at 6.0 eV.", "Light of 589 nm lies above the direct gap, so the index there is the real part of a complex one, which we haven't tested and which can change fast with the wavelength. The mean index doesn't rise from 656 nm to 486, where it is 3.80 and 3.20, so it has no Abbe number.", "The mean indices, the absorption, its onsets and the efficiency are from n and k averaged over the three principal polarisations, whose permittivities are the eigenvalues of the complex tensor. The electronic permittivity is the mean of those eigenvalues in the static limit, and so needn't be the mean index squared. At 589 nm the three polarisations have indices of 2.26, 4.75 and 4.90, and coefficients 4πk/λ of 46, 28 and 13 per μm. The principal polarisations aren't all linear here, so their indices differ from those of linear ones, which give the birefringence. The onsets that are given for single polarisations are for linear ones, which needn't be these. Where the polarisations differ much, a real film or powder can be far from their mean, depending on its grains' size and orientation.", "Sunlight (AM1.5G) offers 53.0 mA/cm² above the band gap of 0.83 eV, of which a film 500 nm thick on a mirror, with no reflection at its front, absorbs 39.0. With only the radiative loss of a perfect absorber with that gap, a film's efficiency would be 19.1%.", "Spin–orbit coupling, which is left out, narrows the least direct gap by 0.05 eV, and may move the onsets by as much.", "The onsets share the error of HSE06's gap. In our tests on 27 semiconductors to which it gave under 1 eV, HSE06 missed the measured gap by 0.2 eV on average.", "The remaining notes are on the crystal's structure and ground state.", "In r²SCAN+rVV10, a gap as narrow as this crystal's is often half the real one, or less."]}, "run_times": {"this_property": ["HSE06 single point with band energies (7 atoms, 75 k-points, bands at 7 k-points): 1.7 min on 16 vCPUs (AMD EPYC).", "r²SCAN+rVV10 single point with independent-particle optics, 2 runs (7 atoms, 126 k-points): 33 s (1 k-point for the optics, 13 empty bands) and 22 min (46 empty bands) on 4 vCPUs (Intel Xeon).", "Together these used 1.9 vCPU-hours."]}}